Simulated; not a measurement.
{"formula": "RbAlMo2O8", "space_group": "P-3m1", "property": "Bader charges", "method": {"name": "r²SCAN, with Bader's analysis of the density", "program": "our DFT code", "known_error": "In our tests on over 100 crystals, our DFT code's and VASP's mean charges of an element differed by 0.01 e in the median, and by about 0.3 e at most, in perchlorates, where our DFT code's match a calculation with all the electrons."}, "notes": ["Sites are numbered by element in the order of the structure's list, and are given only where an element's atoms differ by 0.05 e or more.", "A Bader charge is not an oxidation state: in a salt it's usually smaller, and in an alloy it also counts how the atoms share the space.", "Our own script averages the atoms' charges, and gives any maximum of the density on a bond between two like atoms of a non-metal or metalloid to those atoms.", "The remaining notes are on the crystal's structure and ground state.", "In a wide-gap oxide of Ti, V, Nb, Ta, Mo or W, the gap in r²SCAN is typically 0 to 15% below the measured edge of absorption, by our tests."], "structure": {"cell": {"a": 5.567, "c": 7.469}, "sites": [["Rb", "1a", 0, 0, 0], ["Al", "1b", 0, 0, 0.5], ["Mo", "2d", "1/3", "2/3", 0.2776], ["O", "2d", "1/3", "2/3", 0.047], ["O", "6i", 0.1581, 0.8419, 0.3511]], "relaxed_in": "r²SCAN", "starting_structure": "a calculated one from the Materials Project"}, "values": {"mean_charges_e": {"Rb": 0.9, "Al": 2.62, "Mo": 2.75, "O": -1.13}, "charges_of_unlike_sites_e": {"O1": -0.96, "O2": -1.19}, "mean_basin_volumes_Å3": {"Rb": 25.3, "Al": 3.2, "Mo": 11.5, "O": 17.6}}, "ground_state": {"method": "r²SCAN", "program": "our DFT code", "energy_above_hull_meV_per_atom": 0, "magnetic_order": "none"}, "notes_on_the_results": {"notes": ["The basins leave out 4% of the cell, where the density is under 0.001 electrons per bohr³."]}, "run_times": {"this_property": ["Our DFT code, r²SCAN single point with Bader charges (12 atoms, 240 k-points): 23 s on 4 vCPUs (Intel Xeon)."]}}